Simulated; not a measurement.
{"formula": "Ca2Pd2In", "space_group": "C2/c", "property": "surface energy and work function", "of": {"face": "(1 1 0)", "termination": "half a plane of Ca, with Pd at 1.12 Å beneath it as cut"}, "method": {"name": "r²SCAN on a slab", "program": "dft", "known_error": "In our r²SCAN tests, work functions were 0.2 eV too low on average and up to 0.7 (37 faces of 16 crystals), and five elements' mean surface energies within 21% of measurement; compounds' are untested."}, "notes": ["The surface stress is rough: in our test on one face of a metal, it went from 0.8 to 1.9 N/m with the mesh and the thickness.", "The cut leaves half of one plane on each side, and a face that ends in a whole plane can have very different values.", "The cut breaks 17.3 Ca–Pd (3.04 to 3.17 Å), 15.1 Ca–Ca (3.66 to 3.79 Å), 12.9 Ca–In (3.41 to 3.46 Å) and 2.2 Pd–Pd (2.70 Å) bonds per nm², for the two new faces together.", "The slab is bare and stoichiometric. A learned potential (PET-OMat) chose its cut and starting positions, from which r²SCAN relaxed it. A reconstruction may have been missed, and no other thickness was tried."], "structure": {"cell": {"a": 10.15, "b": 5.73, "c": 8.159, "beta": 104.76}, "sites": [["Ca", "8f", 0.1489, 0.1472, 0.1494], ["Pd", "8f", 0.1337, 0.362, 0.5028], ["In", "4e", 0, 0.652, 0.25]], "relaxed_in": "r²SCAN", "starting_structure": "a calculated one from the Materials Project", "slab": {"atoms": 30, "thickness_A": 14.8, "surface_cell": {"a": 5.83, "b": 8.16, "gamma": 102.8}}}, "values": {"surface_energy_J_per_m2": 0.92, "work_function_eV": 2.56, "tensile_surface_stress_averaged_over_directions_N_per_m": 0.8, "outer_atoms_move_out_from_slab_middle_A": {"Ca": -0.27}}, "ground_state": {"method": "r²SCAN", "program": "dft", "energy_above_hull_meV_per_atom": 0, "magnetic_order": "none"}, "notes_on_the_results": {"notes": ["Another cut of this face gives 0.98 J/m², as the mean of its two sides."]}, "run_times": {"this_property": ["The learned potential PET-OMat, first guess at the structure, which DFT may not use (10 atoms): 6 s on 4 vCPUs (AMD EPYC).", "The learned potential PET-OMat, screening and relaxations of candidate slabs, 4 runs (at most 112 atoms): from 39 s (1 face) to 3.0 min (15 faces) on 16 vCPUs (AMD EPYC), summing to 5.7 min.", "r²SCAN relaxation in a fixed cell, 5 runs (cell with vacuum): from 47 s to 1.9 min (both of those: 30 atoms, 35 k-points, 4 steps) on 16 vCPUs (AMD EPYC), summing to 6.3 min.", "r²SCAN single point, 9 runs: from 24 s (10 atoms, 900 k-points) to 2.9 min (40 atoms, 60 k-points, cell with vacuum) on 16 vCPUs (AMD EPYC), summing to 12 min.", "Together these used 6.4 vCPU-hours.", "These runs were for 5 cuts of its faces together."]}}